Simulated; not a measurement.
{"formula": "ScNbNi2Sn2", "space_group": "Pmn2_1", "property": "Mössbauer parameters", "of": {"nucleus": "119Sn"}, "method": {"name": "r²SCAN", "program": "dft", "known_error": "In our tests its isomer shifts missed 27 measured ones by 0.12 mm/s on average, and its splittings were typically a quarter off, and too large for tin(II)."}, "notes": ["The parameters are for atoms at rest. Velocities are for the γ ray of 23.87 keV. The splitting has the sign of eQVzz, for the excited level's tabulated quadrupole moment Q of −132 mb (Stone, IAEA, INDC(NDS)-0833, 2021). A site's number counts its element's sites in the structure's order.", "The isomer shift is against CaSnO₃ or SnO₂, from the density at the nucleus by a straight line that is fitted to the measured shifts of 27 sites. How well it ranks similar crystals hasn't been tested.", "Spin–orbit coupling is left out, which can move the gradients at and beside Sn. In our tests it moved some heavy elements' by next to nothing, and Bi's in Bi₂Se₃ by over half.", "The remaining notes are on the crystal's structure and ground state.", "In an intermetallic compound, boride, carbide or silicide of a transition metal, the gap in r²SCAN can be too wide as well as too narrow."], "values": {"sites": {"Sn1": {"isomer_shift_mm_per_s": 1.55, "quadrupole_splitting_mm_per_s": -0.24, "Vzz_1e21_V_per_m2": 2.85, "asymmetry": 0.35, "Vzz_axis": "at 67° to its shortest bond (to Ni)"}, "Sn2": {"isomer_shift_mm_per_s": 1.5, "quadrupole_splitting_mm_per_s": 0.24, "Vzz_1e21_V_per_m2": -2.88, "asymmetry": 0.14, "Vzz_axis": "towards a neighbouring Ni"}}, "mean_isomer_shift_mm_per_s": 1.53}, "structure": {"cell": {"a": 4.254, "b": 8.539, "c": 6.029}, "sites": [["Sc", "2a", 0, 0.1223, 0], ["Nb", "2a", 0, 0.6262, 0.0139], ["Ni", "2a", 0, 0.3844, 0.2686], ["Ni", "2a", 0, 0.8628, 0.245], ["Sn", "2a", 0, 0.1248, 0.4977], ["Sn", "2a", 0, 0.6261, 0.5162]], "relaxed_in": "r²SCAN", "starting_structure": "a calculated one from the Open Quantum Materials Database"}, "ground_state": {"method": "r²SCAN", "program": "dft", "energy_above_hull_meV_per_atom": 0, "magnetic_order": "none"}, "notes_on_the_results": {"notes": ["By Löwdin's projections, Sn1's valence shell holds 1.39 s and 3.29 p electrons, of which the p orbital along the axis of Vzz holds 1.08 electrons, and the two across it 1.10 each on average; Sn2's valence shell holds 1.36 s and 3.21 p electrons, of which the p orbital along the axis of Vzz holds 1.09 electrons, and the two across it 1.06 each on average. These counts move charge from anions to cations, so they compare only between sites with like neighbours, and to about 0.03 electron. In our tests an imbalance of under 0.2 electron followed the gradient poorly. In a few test crystals an s electron was worth about +3.6 mm/s of shift, and a p electron −0.4."]}, "run_times": {"this_property": ["r²SCAN single point with electric field gradients (12 atoms, 180 k-points): 47 s on 4 vCPUs (Intel Xeon).", "r²SCAN single point (12 atoms, 180 k-points): 63 s on 4 vCPUs (Intel Xeon).", "Together these used 7.3 vCPU-minutes."]}}